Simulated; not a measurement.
{"formula": "Cs3U3SnS8", "space_group": "R-3m", "property": "magnetic ground state among collinear orders", "method": {"name": "r²SCAN+rVV10", "program": "dft", "known_error": "On compounds of Ce, Yb and the actinides in our tests, it told rightly whether a magnet has a net moment or is an antiferromagnet in 29 of 41, and gave moments to 30 of 43 that have no magnetic order. Its competing phases and elements may have used any of our builds. Put on one zero, their energies agreed within 0.13 meV per atom in nine of ten, but about one magnetic run in fifty ended in another state."}, "notes": ["The moments are spins alone, and a site's is that within a sphere whose radius is about 0.4 of its atom's shortest bond.", "A label such as S1 counts that element's sites, in the structure's order.", "The values with spin–orbit coupling rest on a further run, with no atom moved and the spins started along c. All the others leave it out. A small change in an actinide's spin doesn't show that the coupling matters little.", "The polarisation is averaged over about 0.1 eV.", "A partly filled 5f shell has several states in r²SCAN, and a calculation can end in one that is up to 0.1 eV per atom above the lowest, with another gap and another ranking of the magnetic orders.", "The moments on uranium are the spins alone, without the orbital moment, which opposes the spin and is usually as large or larger. The real moments on uranium, and their order, may be quite different, or they may vanish.", "r²SCAN+rVV10 can give a metal moments that are too large, or that the real one lacks, and can choose the wrong order."], "caution": "Some of these results are doubtful; see the notes after them.", "structure": {"cell": {"a": 8.244, "c": 23.975}, "sites": [["Cs", "9d", 0.5, 0, 0.5], ["U", "9e", 0.5, 0, 0], ["Sn", "3a", 0, 0, 0], ["S", "6c", 0, 0, 0.2727], ["S", "18h", 0.1586, 0.8414, 0.6066]], "relaxed_in": "r²SCAN+rVV10", "starting_structure": "a calculated one from the Alexandria database"}, "values": {"magnetic_order": "ferromagnetic", "kind_of_order_is_decided_in_this_method": false, "net_moment_μB_per_formula_unit": 7.0, "magnetisation_T": 0.17, "site_moments_μB": {"U": 2.15, "S1": -0.05, "S2": -0.06}, "spin_polarisation_at_fermi_level_percent": 100, "whole_band_gap_of_the_insulating_spin_eV": 1.71, "with_spin_orbit": {"sizes_of_spin_moments_μB": {"U": 2.02}, "net_spin_moment_μB_per_formula_unit": 6.65}, "without_it_on_the_same_k_points": {"sizes_of_spin_moments_μB": {"U": 2.15}, "net_spin_moment_μB_per_formula_unit": 7.0}, "list_of_orders": [{"order": "spins opposed in none of the U–U pairs at 4.12 Å and all at 8.34 Å", "energy_meV_per_magnetic_atom": 0.0}, {"order": "parallel spins", "energy_meV_per_magnetic_atom": 0}, {"order": "spins opposed in 1/3 of the U–U pairs at 4.12 Å and 1/6 at 8.34 Å", "energy_meV_per_magnetic_atom": 62}, {"order": "spins opposed in 1/3 of the U–U pairs at 4.12 Å and 2/3 at 8.34 Å", "energy_meV_per_magnetic_atom": 62}]}, "ground_state": {"method": "r²SCAN+rVV10", "program": "dft", "energy_above_hull_meV_per_atom": 24}, "notes_on_the_results": {"notes": ["By their coarse meshes of k-points, the list's energies can be several meV off.", "The magnetic order is undecided, since the lowest states are too close to rank with confidence. One of them has opposed spins and no net moment, and the values are for another.", "This is the lowest state found from seven collinear starts. The list's distances and energies, per U, are from rougher runs with fewer k-points, on the structure relaxed from parallel spins. With the full k-points, and relaxed only where that promised a gain, the best other state lies within 0.1 meV per U of it. The list leaves out further states, from +75 up.", "It is a half-metal, with its gap in the minority spin. r²SCAN puts the filled 5f levels of uranium too high and the empty ones too low, which can close a gap, and then makes its magnetic order and spin polarisation unreliable."]}}